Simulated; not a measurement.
{"formula": "Ag2Nb4O11", "space_group": "R3c", "property": "spin–orbit splittings at the band edges", "method": {"name": "r²SCAN with spin–orbit coupling", "program": "dft", "known_error": "In our tests on 11 semiconductors with no atom heavier than tellurium, r²SCAN's split-off energies were typically 5% under the measured ones (in Carrier and Wei, arXiv:cond-mat/0403409), while its gaps are usually too narrow, and its spin splittings have had only one test against measurement (Sakano et al., arXiv:1205.3005)."}, "notes": ["The bands, and so the gap, were made self-consistent with spin–orbit coupling, with no atom moved.", "Coordinates of k are in the reciprocal axes of the conventional cell.", "The remaining notes are on the crystal's structure and ground state.", "A measured crystal that otherwise matches it is reported with a distortion to a lower symmetry, which the calculated one lacks.", "r²SCAN puts Cu's and Ag's filled d levels too high, so such a compound's gap is typically 0.8 to 1.5 eV too narrow, and can close."], "structure": {"cell": {"a": 6.208, "c": 37.245}, "sites": [["Ag", "6a", 0, 0, 0], ["Ag", "6a", 0, 0, 0.1585], ["Nb", "6a", 0, 0, 0.3272], ["Nb", "18b", 0.0038, 0.3663, 0.0795], ["O", "6a", 0, 0, 0.2405], ["O", "6a", 0, 0, 0.4263], ["O", "18b", 0.0356, 0.2772, 0.3634], ["O", "18b", 0.0833, 0.3878, 0.4685], ["O", "18b", 0.0856, 0.4176, 0.2484]], "relaxed_in": "r²SCAN", "starting_structure": "a calculated one from the Materials Project"}, "values": {"r²SCAN_gap_without_the_coupling_eV": 2.72, "r²SCAN_gap_with_the_coupling_eV": 2.64, "valence_top_at": "Γ", "conduction_bottom_at": "near k = (0.21, 0.21, 0)", "valence_spin_splitting_meV": 0, "valence_spin_splitting_coefficient_α_eV_Å": "under 0.05", "conduction_spin_splitting_meV": 24}, "measured": ["Measured: band gap 3.1 eV."], "ground_state": {"method": "r²SCAN", "program": "dft", "energy_above_hull_meV_per_atom": 5, "magnetic_order": "none"}, "notes_on_the_results": {"notes": ["Without the coupling, neither edge is a threefold level that lies clear of the other bands, so no split-off energy is given.", "Spins at the valence edge: the band's two branches lie within 1 meV of each other. Near Γ they have no splitting that is linear in k, or one with a coefficient under 0.05 eV Å.", "Spins at the conduction edge: the band's two branches lie 24 meV apart. The edge is a valley away from the k-points at which time reversal makes them meet, so it has no linear coefficient. Of such points the band comes nearest to the edge at the zone-boundary point k = (0, 0.5, 1), 74 meV higher, near which its branches part by 2αk, with α of 0.12 eV Å roughly along [1 2 0], under 0.05 along [1 0 0], and next to nothing at right angles to both."]}, "run_times": {"this_property": ["r²SCAN+SOC single point with band energies (34 atoms, 32 k-points, with a search for the band edges over many further k-points): 1.9 min on 16 vCPUs (AMD EPYC)."]}}